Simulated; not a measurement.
{"formula": "Ca5(BO3)3F", "space_group": "Cm", "property": "electronic permittivity and Born charges", "method": {"name": "HSE06 perturbation theory, with the ions held, on the structure from r²SCAN", "program": "dft", "known_error": "In our tests of HSE06 on 19 crystals without moments, the electronic permittivity was typically 2% from the measured one, and at worst 35% too low."}, "notes": ["The indices and the reflectance, at normal incidence, hold well below the gap and above the vibrations, and the polarisability is by Clausius and Mossotti's relation. A single permittivity is a mean over directions, and the single index and the reflectance follow from the mean electronic permittivity. The principal indices are listed lowest first, and the birefringence is their spread.", "Tensors have x along a and y in the plane of a and b, and a Born tensor is that of the atom at its site's listed position, with a row for each direction of the field. An element's sites are numbered in the structure's order.", "The structure's stability wasn't tested in HSE06.", "The remaining notes are on the crystal's structure and ground state.", "The gap in r²SCAN is typically 20 to 30% too narrow, by our tests."], "structure": {"cell": {"a": 8.122, "b": 16.041, "c": 3.534, "beta": 100.77}, "sites": [["Ca", "2a", 0, 0, 0], ["Ca", "4b", 0.112, 0.3824, 0.2933], ["Ca", "4b", 0.235, 0.1783, 0.6357], ["B", "2a", 0.3542, 0, 0.6758], ["B", "4b", 0.4194, 0.304, 0.0495], ["O", "2a", 0.1822, 0, 0.5869], ["O", "4b", 0.0569, 0.1453, 0.06], ["O", "4b", 0.2639, 0.3272, 0.8476], ["O", "4b", 0.4321, 0.2282, 0.2368], ["O", "4b", 0.4413, 0.0742, 0.7212], ["F", "2a", 0.7952, 0, 0.3928]], "relaxed_in": "r²SCAN", "starting_structure": "a measured one from the Crystallography Open Database"}, "values": {"electronic_permittivity": 2.67, "refractive_index": 1.63, "principal_refractive_indices": [1.604, 1.641, 1.656], "birefringence": 0.051, "reflectance_below_the_gap": 0.058, "electronic_polarisability_Å3_per_formula_unit": 19.3, "electronic_permittivity_tensor": [[2.72, 0, 0.06], [0, 2.69, 0], [0.06, 0, 2.6]], "born_charges_e": [{"site": "Ca1", "mean": 2.4, "tensor": [[2.26, 0, -0.06], [0, 2.58, 0], [-0.04, 0, 2.36]]}, {"site": "Ca2", "mean": 2.39, "tensor": [[2.43, -0.07, 0.03], [-0.07, 2.27, -0.01], [0.03, 0, 2.48]]}, {"site": "Ca3", "mean": 2.31, "tensor": [[2.32, 0.03, 0.01], [0.01, 2.26, 0.05], [0, 0.05, 2.36]]}, {"site": "B1", "mean": 2.01, "tensor": [[2.52, 0, 0.46], [0, 2.91, 0], [0.43, 0, 0.59]]}, {"site": "B2", "mean": 1.97, "tensor": [[2.52, 0.46, 0.6], [0.41, 2.09, -0.7], [0.61, -0.72, 1.29]]}, {"site": "O1", "mean": -1.82, "tensor": [[-2.42, 0, -0.22], [0, -1.57, 0], [-0.2, 0, -1.48]]}, {"site": "O2", "mean": -1.82, "tensor": [[-2.18, 0.49, -0.04], [0.42, -1.84, -0.11], [-0.08, -0.04, -1.45]]}, {"site": "O3", "mean": -1.84, "tensor": [[-2.16, 0.33, -0.49], [0.29, -1.54, 0.16], [-0.46, 0.17, -1.82]]}, {"site": "O4", "mean": -1.82, "tensor": [[-1.64, -0.06, -0.09], [-0.01, -2.19, 0.44], [-0.09, 0.47, -1.65]]}, {"site": "O5", "mean": -1.84, "tensor": [[-1.78, -0.4, -0.09], [-0.49, -2.35, -0.12], [-0.09, -0.08, -1.39]]}, {"site": "F", "mean": -1.27, "tensor": [[-1.39, 0, -0.03], [0, -1.31, 0], [-0.04, 0, -1.12]]}]}, "measured": ["Measured: size of the birefringence 0.053 (single crystal, at 589 nm)."], "ground_state": {"method": "r²SCAN", "program": "dft", "energy_above_hull_meV_per_atom": 4, "magnetic_order": "none"}, "run_times": {"this_property": ["HSE06 single point (18 atoms, 10 k-points): 13 s on 16 vCPUs (AMD EPYC).", "HSE06 DFPT permittivity and Born charges with their ground state (18 atoms, 10 k-points): 2.7 min on 16 vCPUs (AMD EPYC).", "Together these used 47 vCPU-minutes."]}}